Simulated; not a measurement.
{"formula": "Bi2ScCrO6", "space_group": "P2_1/c", "property": "relaxed structure and formation energy", "method": {"name": "r²SCAN+U (U = 1 eV on Cr)", "program": "dft", "known_error": "On oxides and halides with a U in our tests, it missed measured formation enthalpies by 0.03 eV per atom and volumes by 1% on average. Its competing phases and elements may have used any of our builds. Put on one zero, their energies agreed within 0.13 meV per atom in nine of ten, but about one magnetic run in fifty ended in another state."}, "notes": ["A learned potential took the relaxation's first steps, and DFT finished it. No distortion of lower symmetry was looked for, except any that an order of spins or orbitals brings, so the crystal may be unstable against one.", "The values with spin–orbit coupling rest on a further run, with no atom moved and the spins started along c. All the others leave it out. In our tests on four compounds of Pb, formation energies lay 0.12 eV per atom below measured enthalpies on average without the coupling, and 0.03 below with it.", "The hull is built from a list of measured and predicted phases of these elements, in the same method. Most of those were relaxed by a learned potential and then loosely by DFT, which in a few left the potential's cell as it was.", "The energies of the metals with a U, and of O₂, F₂ and Cl₂, each have a shift that is fitted to measured formation enthalpies.", "A label such as O1 counts that element's sites, in the structure's order.", "Our list of phases has no other structure of this formula, so none was compared.", "In our tests on oxides, the gap in r²SCAN with a U missed measured ones by 0.5 eV on average, and was about as often too wide as too narrow.", "With spin–orbit coupling a gap in r²SCAN+U is usually too narrow, so it needn't be nearer the real one than the gap without.", "r²SCAN+U can choose the wrong magnetic order, or give one to a crystal that really has none."], "values": {"formation_energy_eV_per_atom": -2.235, "energy_above_hull_meV_per_atom": 34, "band_gap_eV": 2.57, "gap_is_direct": false, "least_direct_gap_eV": 2.93, "density_g_per_cm3": 8.22, "volume_Å3_per_atom": 12.34, "magnetic_order": "antiferromagnetic", "kind_of_order_is_decided_in_this_method": true, "net_moment_μB_per_formula_unit": 0.0, "formation_energy_with_spin_orbit_eV_per_atom": -2.137, "band_gap_with_spin_orbit_eV": 2.15, "dimensions_of_bonding": 3, "is_polar": false, "nearest_neighbours_Å": {"Cr–O": 2.01, "Sc–O": 2.11, "Bi–O": 2.27}, "neighbours": {"Bi": "8 O at 2.27 to 2.74 Å [2 more O at 3.27 to 3.34 Å]", "Sc": "6 O at 2.11 Å [ScO₆ octahedron]", "Cr": "6 O (4 at 2.01 and 2 at 2.02 Å) [CrO₆ octahedron]", "O1": "1 Cr at 2.01 Å, 1 Sc at 2.11 Å and 2 Bi at 2.27 and 2.51 Å", "O2": "1 Cr at 2.02 Å, 1 Sc at 2.11 Å and 3 Bi (1 at 2.33 and 2 at 2.73 Å)", "O3": "1 Cr at 2.01 Å, 1 Sc at 2.11 Å and 3 Bi (1 at 2.34, 1 at 2.71 and 1 at 2.74 Å)"}, "shortest_distances_of_other_pairs_Å": {"Bi–Sc": 3.26, "Bi–Cr": 3.27, "Bi–Bi": 3.89, "Sc–Cr": 3.94}, "lowest_mixture_of_other_formulas": [{"formula": "Bi2O3", "space_group": "P2_1/c", "share_of_atoms": 0.5, "formation_energy_eV_per_atom": -1.373, "structure_is_from": "the Materials Project"}, {"formula": "Sc3CrO6", "space_group": "R-3", "share_of_atoms": 0.333, "formation_energy_eV_per_atom": -3.561, "structure_is_from": "Alexandria"}, {"formula": "Cr2O3", "space_group": "R-3c", "share_of_atoms": 0.167, "formation_energy_eV_per_atom": -2.375, "structure_is_from": "the Materials Project"}], "energy_above_that_mixture_meV_per_atom": 34}, "structure": {"cell": {"a": 5.471, "b": 5.72, "c": 9.595, "beta": 124.7}, "sites": [["Bi", "4e", 0.2582, 0.0453, 0.7492], ["Sc", "2a", 0, 0, 0], ["Cr", "2d", 0.5, 0, 0.5], ["O", "4e", 0.1552, 0.0291, 0.2568], ["O", "4e", 0.2451, 0.6906, 0.0476], ["O", "4e", 0.364, 0.2029, 0.0489]], "relaxed_in": "r²SCAN+U (U = 1 eV on Cr)", "before_relaxation": {"source": "a calculated one from the Alexandria database", "space_group": "P2_1/c", "cell": {"a": 5.525, "b": 5.791, "c": 9.684, "beta": 124.67}, "sites": [["Bi", "4e", 0.2599, 0.0497, 0.7495], ["Sc", "2a", 0, 0, 0], ["Cr", "2d", 0.5, 0, 0.5], ["O", "4e", 0.1524, 0.0327, 0.2558], ["O", "4e", 0.2457, 0.6915, 0.0493], ["O", "4e", 0.3644, 0.2015, 0.0502]]}}, "notes_on_the_results": {"notes": ["Through its 8 O, Bi shares faces with 1 Sc and 1 Cr, edges with 4 Bi, 2 Sc and 2 Cr, and corners with 6 Bi, 1 Sc and 1 Cr. Through its 6 O, Sc shares faces with 2 Bi, edges with 4 Bi, and corners with 2 Bi and 6 Cr. Through its 6 O, Cr shares faces with 2 Bi, edges with 4 Bi, and corners with 2 Bi and 6 Sc.", "The formation energy is relative to rhombohedral Bi, hcp Sc (ferromagnetic in r²SCAN, unlike the real metal; the moments lower that metal by about 40 meV per Sc atom), Cr's fitted energy and O₂'s fitted energy.", "Occupations of the d shells' natural orbitals, out of 1 for each spin, with U = 1 eV on Cr: Cr, majority 0.98 × 3, 0.30 × 2 and minority 0.24, 0.23, 0.09 × 3.", "The band gap is indirect, from the zone-boundary point k = (0, 0.5, 0) to Γ. The least direct gap lies at the zone-boundary point k = (0.5, 0.5, −0.5). Here k is in the reciprocal axes of the conventional cell."]}, "run_times": {"relaxation_and_ground_state": ["The learned potential PET-OMat, first guess at the structure, which DFT may not use (20 atoms): 9 s on 4 vCPUs (Intel Xeon).", "r²SCAN+U single point, 6 runs (20 atoms): from 16 s (36 k-points, light settings) to 26 s (36 k-points, spin-polarised) on 4 vCPUs (AMD EPYC), summing to 2.1 min.", "r²SCAN+U single point, 9 runs (spin-polarised): from 7 s (20 atoms, 36 k-points, light settings) to 27 s (40 atoms, 20 k-points, light settings) on 16 vCPUs (AMD EPYC), summing to 2.8 min.", "r²SCAN+U relaxation (20 atoms, 36 k-points, spin-polarised, 6 steps): 21 s on 16 vCPUs (AMD EPYC).", "r²SCAN+U single point with band energies, 5 runs (20 atoms, spin-polarised): from 11 s (24 k-points, bands at 13 k-points) to 51 s (150 k-points, bands at 147 k-points) on 16 vCPUs (AMD EPYC), summing to 2.2 min.", "r²SCAN+U+SOC single point with band energies, 2 runs (20 atoms, 24 k-points): 1.8 min (bands at 13 k-points) and 9.5 min (with a search for the band edges over many further k-points) on 16 vCPUs (AMD EPYC).", "Together these used 4.6 vCPU-hours."]}}